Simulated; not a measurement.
{"formula": "Mg3Pt12Al", "space_group": "P4/mmm", "property": "plasma frequency and Fermi velocity", "method": {"name": "r²SCAN", "program": "The DFT code and BoltzTraP2 26.3.1", "known_error": "In our tests on 28 metals, its plasma frequencies missed the measured ones by 13% in the median and were mostly too high, most of all in the magnets Fe and FeSn, at 1.7 and 2.6 times the measured."}, "notes": ["BoltzTraP2 interpolated the bands from 3750 irreducible k-points. The sums over the Fermi surface are at 300 K, without spin–orbit coupling. The plasma frequency is Drude's, unscreened. All electrons are taken to have one mean free path λ, which isn't calculated. Correlations that make electrons heavier are left out."], "values": {"plasma_frequency_eV": 5.2, "rms_fermi_velocity_1e5_m_per_s": 4.36, "resistivity_times_mean_free_path_1e-16_ohm_m2": 8.74, "lowest_plasma_frequency_eV": 4.45, "highest_plasma_frequency_eV": 5.54, "resistivity_times_mean_free_path_along_best_axis_1e-16_ohm_m2": 7.75, "resistivity_times_mean_free_path_along_worst_axis_1e-16_ohm_m2": 11.7}, "structure": {"cell": {"a": 3.919, "c": 15.668}, "sites": [["Mg", "1a", 0, 0, 0], ["Mg", "2g", 0, 0, 0.2515], ["Pt", "1c", 0.5, 0.5, 0], ["Pt", "1d", 0.5, 0.5, 0.5], ["Pt", "2h", 0.5, 0.5, 0.2518], ["Pt", "4i", 0, 0.5, 0.1257], ["Pt", "4i", 0, 0.5, 0.3783], ["Al", "1b", 0, 0, 0.5]], "relaxed_in": "r²SCAN", "starting_structure": "a calculated one from the Alexandria database"}, "ground_state": {"method": "r²SCAN", "program": "dft", "energy_above_hull_meV_per_atom": 4, "magnetic_order": "none"}, "notes_on_the_results": {"notes": ["The plasma frequency is 5.54 eV in the ab plane and 4.45 along c, with a root mean square of 5.20. On their own k-mesh, these sums have 0.82 states per eV and atom at the Fermi level.", "The resistivity times λ is 7.75 × 10⁻¹⁶ Ω m² in the ab plane and 11.7 along c, with a harmonic mean of 8.74."]}, "run_times": {"this_property": ["r²SCAN single point with band energies, 17 runs (16 atoms, 196 k-points): from 19 s (bands at 98 k-points) to 1.8 min (bands at 625 k-points) on 16 vCPUs, summing to 10 min.", "BoltzTraP2, band interpolation and Boltzmann transport, 5 runs (16 atoms, 14 bands): from 5 s (44 irreducible k-points) to 31 s (1,377 irreducible k-points) on 4 vCPUs (AMD EPYC), summing to 64 s.", "BoltzTraP2, band interpolation and Boltzmann transport (16 atoms, 14 bands, 3,750 irreducible k-points): 76 s on 32 vCPUs (AMD EPYC).", "Together these used 3.5 vCPU-hours."]}}